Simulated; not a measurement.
{"formula": "In2H2Te2SO11", "space_group": "C2/c", "property": "band gap", "method": {"name": "HSE06, without phonons or spin–orbit coupling, but for the values that name the coupling", "program": "dft", "known_error": "In our tests on crystals other than halides to which it gave 4 to 6 eV, HSE06 missed 14 measured band gaps by 0.4 eV on average, nearly always too narrow, and 28 edges of absorption by as much, either way."}, "notes": ["The change that spin–orbit coupling makes to the gap is from HSE06 made self-consistent with it.", "Coordinates of k are in the reciprocal axes of the conventional cell."], "values": {"band_gap_eV": 5.11, "gap_type": "indirect", "valence_top_at": "Γ", "conduction_bottom_at": "zone-boundary point k = (1, 0, 0)", "least_direct_gap_eV": 5.19, "least_direct_gap_at": "zone-boundary point k = (1, 0, 0)", "band_gap_with_spin_orbit_eV": 5.07, "least_direct_gap_with_spin_orbit_eV": 5.15}, "structure": {"cell": {"a": 17.527, "b": 6.757, "c": 16.488, "beta": 108}, "sites": [["In", "8f", 0.1736, 0.2266, 0.0423], ["In", "8f", 0.2161, 0.0679, 0.272], ["H", "8f", 0.0155, 0.4191, 0.1457], ["H", "8f", 0.0872, 0.0668, 0.1337], ["Te", "8f", 0.0853, 0.3766, 0.5659], ["Te", "8f", 0.1364, 0.416, 0.8185], ["S", "8f", 0.0797, 0.0758, 0.3878], ["O", "8f", 0.008, 0.0349, 0.8865], ["O", "8f", 0.0581, 0.4772, 0.6628], ["O", "8f", 0.0598, 0.387, 0.0012], ["O", "8f", 0.0647, 0.2928, 0.3837], ["O", "8f", 0.1076, 0.0132, 0.3156], ["O", "8f", 0.1449, 0.0431, 0.4699], ["O", "8f", 0.1443, 0.0911, 0.1436], ["O", "8f", 0.1929, 0.483, 0.6068], ["O", "8f", 0.1941, 0.2527, 0.7637], ["O", "8f", 0.1998, 0.3767, 0.303], ["O", "8f", 0.2031, 0.3458, 0.9309]], "relaxed_in": "r²SCAN+rVV10", "starting_structure": "a measured one from the Crystallography Open Database"}, "ground_state": {"method": "r²SCAN+rVV10", "program": "dft", "energy_above_hull_meV_per_atom": 0, "band_gap_eV": 4.19, "band_gap_with_spin_orbit_eV": 4.15, "magnetic_order": "none"}, "run_times": {"this_property": ["HSE06 single point with band energies, 2 runs (72 atoms): 25 s (5 k-points, bands at 1 k-point) and 62 s (9 k-points, bands at 5 k-points) on 32 vCPUs (Intel Xeon).", "HSE06+SOC single point with band energies (72 atoms, 5 k-points, bands at 1 k-point): 4.1 min on 32 vCPUs (Intel Xeon).", "Together these used 3.0 vCPU-hours."]}}